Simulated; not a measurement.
{"formula": "TeO2", "space_group": "C2/c", "property": "point defect", "of": {"defect": "Cl on O's site"}, "method": {"name": "r²SCAN+rVV10 supercell at one k-point, searched from several starting structures in PBEsol, corrected for its size, and set against HSE06's band edges", "program": "VASP 6.6.1, with our DFT code for the band edges and the permittivity, and pydefect 0.10.1 for the correction"}, "notes": ["Charges from +1 to −1 were calculated, in a supercell of 48 atoms whose images lie 9.5 Å apart. There, at one mean-value k-point, away from Γ, VASP relaxed twelve defect structures with PBEsol, and then, with r²SCAN+rVV10, the best at each charge that the defect held. A relaxation stops, often at its first step in the second functional, once it is predicted to gain under 4 meV more in the first or 8 meV in the second, and that gain is counted. One that runs out of steps may have up to 50 meV left. The size correction (after Kumagai and Oba) uses a static permittivity of 5 to 21 by axis.", "Cl₂ and O₂ are taken as no richer than at 1000 K and 1 bar, and all else is at 0 K.", "The remaining notes are on the crystal's structure and ground state.", "The gap in r²SCAN+rVV10 is typically 20 to 30% too narrow, by our tests."], "caution": "Some of these results are doubtful; see the notes after them.", "structure": {"cell": {"a": 7.236, "b": 4.925, "c": 5.256, "beta": 101}, "sites": [["Te", "4e", 0, 0.1785, 0.25], ["O", "8f", 0.1559, 0.0791, 0.6155]], "relaxed_in": "r²SCAN+rVV10", "starting_structure": "a calculated one from the Alexandria database"}, "values": {"host_band_gap_eV": 3.77, "stable_charges": [1, -1], "further_charges_may_be_stable": true, "transition_levels": [{"charges": "+1/-1", "above_valence_band_eV": 2.3, "below_conduction_band_eV": 1.47}], "formation_energy_with_fermi_level_at_valence_band_top_eV": {"+1": 0.0, "0": 2.32, "-1": 4.6}, "formation_energy_with_fermi_level_in_mid_gap_eV": 1.88, "growth_for_these_energies": {"favours_the_defect": "most", "chemical_potentials_from_elements_at_0_K_eV": {"Cl": -1.35, "O": -1.67}, "in_equilibrium_with": ["elemental Te", "solid Te₆O₁₁Cl₂ from the Materials Project"]}, "capture_of_a_carrier": {"charge_before": -1, "captures": "hole", "zero_phonon_line_eV": 2.28, "relaxation_energy_eV": 0.72, "mean_phonon_energy_meV": 41, "huang_rhys_factor": 17.6, "classical_barrier_to_nonradiative_capture_eV": 0.85, "emission_peak_if_radiative_eV": 1.56, "emission_width_at_300_K_eV": 0.5}}, "ground_state": {"method": "r²SCAN+rVV10", "program": "our DFT code", "energy_above_hull_meV_per_atom": 11, "magnetic_order": "none"}, "notes_on_the_results": {"notes": ["Aligned by the mean electrostatic potential, HSE06's valence-band top lies 0.49 eV below r²SCAN+rVV10's, and its conduction-band bottom 0.29 eV above r²SCAN+rVV10's, whose gap is 2.99 eV with the supercell's settings. These values leave out spin–orbit coupling, which narrows the ground state's gap by 0.05 eV. Unless it is said below, a deep level stays put while those edges move, so its depth changes by that edge's shift.", "The level (+1/−1) takes more than one electron at once, but there the charge 0 lies 0.02 eV higher, so near that a negative U isn't shown.", "At a charge of +1, it has 3 Te at 2.48 to 2.85 Å and 4 O at 2.81 to 2.87 Å, where O had 3 Te at 1.92 to 2.73 Å and 3 O at 2.47 to 2.74 Å, and lies 0.6 Å off the site. At a charge of −1, it has 4 Te at 2.70 to 3.08 Å and 5 O at 2.83 to 3.06 Å, where O had 3 Te at 1.92 to 2.73 Å and 5 O at 2.47 to 3.03 Å, and lies 0.8 Å off the site, and one Te atom has moved 1.0 Å away from the defect's site.", "At a charge of −1 the defect can capture a hole from the valence-band top, which frees 2.28 eV. The atoms then move, by 4.9 amu^½ Å in mass-weighted distance, and give 0.72 eV to phonons, so the emission peaks at 1.56 eV. Of that relaxation, 0.16 eV is the correction for the cell's size, mostly for the ions' polarisation beyond it. The motion and its forces are only those within the cell. By the forces that set off that motion, the phonons' mean energy is 41 meV, and so the Huang–Rhys factor is 18. That makes the band 0.40 eV wide at half its height in the cold, and 0.50 eV at 300 K. The two states' parabolas cross 0.85 eV up, which is the classical barrier to capture without light. Any error in HSE06's gap passes into these energies. This capture is at the level (0/−1), 2.28 eV above the valence-band top and 1.49 eV below the conduction-band bottom. That isn't among the levels above, since the state at a charge of 0 misses being stable by 0.02 eV where it comes nearest. In that state, with one unpaired electron and 58% of the atoms' spin on one Te, it has 4 Te at 2.72 to 3.16 Å and 6 O at 2.85 to 3.32 Å, where O had 3 Te at 1.92 to 2.73 Å and 6 O at 2.47 to 3.03 Å, and lies 0.7 Å off the site, and one Te atom has moved 0.8 Å away from the defect's site. Stiff modes rule the phonons' mean energy, so the Huang–Rhys factor is a lower bound. In our tests in GaN, this method's emission peaks were 0.15 to 0.9 eV too low.", "Only the nearest neighbours are listed, so longer bonds may be left out. HSE06 often makes so wide a gap too narrow, by a few tenths of an eV or, in the widest, by over 2 eV, so levels may lie further from one edge or both than is given, and one just inside the true gap may be missed. The edges' error also passes into the formation energies of charged states, and of those with a shallow or localised carrier.", "The remaining notes are on the crystal's structure and ground state.", "The crystal lies 11 meV per atom above another structure of this formula, a measured one (COD 1530871) in space group P4_32_12, whose strongest bonds, judged by their lengths, form a three-dimensional network."], "on_the_method": {"known_error": "Twenty donors' levels were 0.15 eV from measured ones on average, but the seven deeper than 0.1 eV were 0.4 off and the worst 1.4; formation energies were 0.5 eV off for Schottky and Frenkel pairs, nearly all in halides, and a like calculation of neutral oxygen vacancies was 0.8 eV off."}}, "run_times": {"this_property": ["Our DFT code, r²SCAN single point, 2 runs (6 atoms): 4 s (128 k-points) and 5 s (400 k-points) on 4 vCPUs (AMD EPYC).", "Our DFT code, r²SCAN single point with band energies, 3 runs (6 atoms, 128 k-points): from 5 s (bands at 58 k-points) to 10 s (bands at 180 k-points) on 4 vCPUs (AMD EPYC), summing to 20 s.", "Our DFT code, HSE06 single point with band energies (6 atoms, 75 k-points, bands at 4 k-points): 20 s on 16 vCPUs (AMD EPYC).", "Our DFT code, r²SCAN single point with band energies (6 atoms, 192 k-points, bands at 4 k-points): 8 s on 4 vCPUs (AMD EPYC).", "Our DFT code, r²SCAN DFPT Γ-point phonons, permittivity and Born charges with their ground state (6 atoms, 128 k-points, further k-points of its own for the field's response): 16 s on 16 vCPUs (AMD EPYC).", "pydefect, finite-size charge corrections, 11 runs: 2 to 3 s each on 4 vCPUs (AMD EPYC), summing to 27 s.", "Its runs, timed or not, include those on the perfect crystal, and any on an element, but not those behind its hull of competing phases."]}}